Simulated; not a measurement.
{"formula": "NbO2F", "space_group": "Ima2", "property": "elastic stiffness", "method": {"name": "r²SCAN, from the stresses under small strains with the atoms relaxed, at 0 K", "program": "dft", "known_error": "In our tests of r²SCAN on semiconductors and insulators without moments, the bulk modulus was typically 6% from the measured one (167 crystals), and the shear modulus 4%, mostly too high (57)."}, "notes": ["The remaining notes are on the crystal's structure and ground state.", "The gap in r²SCAN is typically 20 to 30% too narrow, by our tests."], "caution": "Some of these results are doubtful; see the notes after them.", "values": {"bulk_modulus_GPa": null, "shear_modulus_GPa": null, "young_modulus_GPa": null, "poisson_ratio": null, "elastically_stable": null, "elastic_constants_GPa": null, "density_g_per_cm3": 3.99}, "measured": ["Measured on NbO2F (Pm-3m): density 4 g/cm³."], "structure": {"cell": {"a": 5.625, "b": 5.569, "c": 7.643}, "sites": [["Nb", "4b", 0.25, 0.218, 0], ["O", "4a", 0, 0, 0.0402], ["O", "4b", 0.25, 0.1971, 0.7618], ["F", "4a", 0, 0, 0.4856]], "relaxed_in": "r²SCAN", "starting_structure": "a calculated one from the Alexandria database"}, "ground_state": {"method": "r²SCAN", "program": "dft", "energy_above_hull_meV_per_atom": 37, "magnetic_order": "none"}, "notes_on_the_results": {"notes": ["A strain of about 1% moves atoms by up to 0.20 Å, too far for the stresses to be taken as linear in it, so there are no reliable elastic constants. The crystal is very soft along that motion, or unstable. Atoms of the site O1, counting that element's sites in the structure's order, move furthest, one of them roughly along [1−10], under the strain ε₂ = −1%, ε₅ = −1.5% (x along a and y in the plane of a and b).", "A linear fit to the stresses all the same gives, in GPa, C₁₁ = 188, C₁₂ = 63.5, C₁₃ = −28.1, C₂₂ = 91.4, C₂₃ = −46.4, C₃₃ = 112, C₄₄ = 45.5, C₅₅ = 9.4, C₆₆ = 82.3 (atoms relaxed under strains of about 1%, x along a and y in the plane of a and b). Hill's mean of those gives a bulk modulus of 34.0 GPa and a shear modulus of 40.5 GPa. These numbers may be far off, and don't count as results.", "The remaining notes are on the crystal's structure and ground state.", "The crystal lies 37 meV per atom above another structure of this formula, one from our own calculations in space group P3_121."]}, "run_times": {"this_property": ["r²SCAN relaxation in a fixed cell for the elastic constants, 6 runs (8 atoms, 144 k-points): from 28 s (6 steps) to 39 s (8 steps) on 4 vCPUs (AMD EPYC), summing to 3.3 min."]}}